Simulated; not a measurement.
{"formula": "LuAl(BO3)2", "space_group": "R-3", "property": "band gap", "method": {"name": "HSE06, without phonons or spin–orbit coupling, but for the values that name the coupling", "program": "dft"}, "notes": ["Coordinates of k are in the reciprocal axes of the conventional cell."], "values": {"band_gap_eV": 7.78, "gap_type": "indirect", "valence_top_at": "Γ", "conduction_bottom_at": "zone-boundary point k = (0, 0.5, 1)", "least_direct_gap_eV": 7.9, "least_direct_gap_at": "zone-boundary point k = (0, 0.5, 1)", "band_gap_with_spin_orbit_eV": 7.73}, "structure": {"cell": {"a": 4.672, "c": 15.041}, "sites": [["Lu", "3a", 0, 0, 0], ["Al", "3b", 0, 0, 0.5], ["B", "6c", 0, 0, 0.239], ["O", "18f", 0.0227, 0.3917, 0.9085]], "relaxed_in": "r²SCAN", "starting_structure": "a calculated one, made by putting other elements into a structure from the Materials Project or the Crystallography Open Database and relaxing it with the learned potential PET-OMat"}, "ground_state": {"method": "r²SCAN", "program": "dft", "energy_above_hull_meV_per_atom": 10, "band_gap_eV": 6.49, "magnetic_order": "none"}, "notes_on_the_results": {"notes": ["The gap with spin–orbit coupling is HSE06's, less the 0.05 eV that the coupling takes from the gap in r²SCAN on this structure."], "on_the_method": {"known_error": "In our tests on 19 crystals other than halides to which it gave over 6 eV, HSE06 missed the measured gap, mostly an edge of absorption, by 0.65 eV on average, and was usually too narrow."}}, "run_times": {"this_property": ["HSE06 single point with band energies (10 atoms, 4×4×4 k-mesh, bands at 2 k-points): 13 s on 16 vCPUs (Intel Xeon).", "r²SCAN+SOC single point with band energies (10 atoms, 100 k-points, with a search for the band edges over many further k-points): 10 s on 16 vCPUs (Intel Xeon).", "Together these used 6.1 vCPU-minutes.", "Of these, the runs added for a study of the band edges with spin–orbit coupling (methods run: r²SCAN+SOC) used 2.7 vCPU-minutes.", "A calculation may also rest on runs that weren't added for it."]}}